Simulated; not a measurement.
{"formula": "Sr9CaSi6", "space_group": "I4/m", "property": "band gap", "method": {"name": "HSE06, without phonons or spin–orbit coupling", "program": "dft", "known_error": "In our tests HSE06 closed several narrow gaps, of up to 0.3 eV, and an optical one of 0.75 eV. A zero can also be false where the real crystal has a lower symmetry."}, "values": {"band_gap_eV": 0.0}, "structure": {"cell": {"a": 8.023, "c": 15.843}, "sites": [["Sr", "2a", 0, 0, 0], ["Sr", "16i", 0.1795, 0.3158, 0.3611], ["Ca", "2b", 0, 0, 0.5], ["Si", "4e", 0, 0, 0.2492], ["Si", "8h", 0.1121, 0.3945, 0]], "relaxed_in": "r²SCAN", "starting_structure": "a calculated one from the Materials Project"}, "ground_state": {"method": "r²SCAN", "program": "dft", "energy_above_hull_meV_per_atom": 7, "band_gap_eV": 0.0, "magnetic_order": "none"}, "notes_on_the_results": {"notes": ["The valence and conduction bands overlap, by at least 0.12 eV."]}, "run_times": {"this_property": ["HSE06 single point with band energies (16 atoms, 32 k-points, bands at 3 k-points): 28 s on 16 vCPUs (AMD EPYC)."]}}